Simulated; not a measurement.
{"property": "formation energy and charge levels of a defect in a 2D semiconductor or insulator", "host": "monolayer arsenene (buckled honeycomb)", "formula": "As", "defect": "C on a site of As", "symbol": "C_As", "series": ["Atoms on a site of As, in monolayer arsenene, with what is put in changing", "Monolayers with C on the site of an atom, with the host changing"], "method": "Plane-wave PAW DFT in our DFT code, on a free-standing monolayer that repeats only in its plane, with no symmetry and no vibrations. r²SCAN+rVV10 made 66 rough relaxations in a cell of 32 sites at one k-point, from different sites, remade bonds, random moves and net spins, and from the lowest neutral shapes among 120 relaxations in the learned potential PET-MAD and in another. r²SCAN+rVV10 relaxed the lowest few at each charge in the main cell of 72 sites at Γ, and HSE06, which has no dispersion here, relaxed the lowest few of those, and each charge's shape at the next. r²SCAN+rVV10 also tried HSE06's lowest. rev-vdW-DF2 relaxed only r²SCAN+rVV10's lowest, or failing that HSE06's. Each of these three functionals has its own lattice, which is held. Forces were brought under 0.025 eV/Å. The charges from −2 to +2 were tried. The screened hybrid is a single point on HSE06's structure. It is r²SCAN with a share of exact exchange that follows the sheet's calculated screening, from 8% at short range to 100% at long range. Spin–orbit coupling is only in the values that name it, which are single points with any moment along the normal. Each listed charge's lowest state in the main cell was tested by our DFT code's search for lower electronic states. A charged cell is corrected to a lone defect by our own form of the dielectric-slab correction (after Komsa and others, Phys. Rev. X 4, 031044), with r²SCAN+rVV10's static polarisabilities and the far atoms' potentials.", "lab_check_and_known_error": "This kind missed its lab check for levels, sites and ionisation energies, and passed it for the type of doping. The levels were measured by tunnelling in Mo and W dichalcogenides on substrates, while these sheets are free, and are themselves uncertain by 0.1 to 0.35 eV. With spin–orbit shifts added, HSE06's one-electron levels missed 21 measured depths by 0.30 eV on average (14% of the gap, against a mark of 10%), mostly by being shallower, and ordered 87% of clearly different pairs rightly. Its charge transition levels missed 12 by 0.29 eV (15%), the screened hybrid's by 0.27 (14%), and both ordered only 55% rightly. HSE06 had the measured type of doping in 24 of 26 cases, and the site, shape or spin in 10 of 14, some of them measured on thicker crystals, and two hosts' ionisation energies missed by 3% on average. Before doubtful measurements were set aside those were 25 of 29, 10 of 15 and, for three hosts, 6%. No formation energy was checked against a measurement. In r²SCAN+rVV10, and mostly in Mo and W dichalcogenides, a cell about twice as large moved formation energies and levels by 0.02 eV on average (under 1% of the mean energy or gap), though a shallow carrier's can move by 0.2. In that functional VASP repeated 49 formation energies to 0.02 eV on average (0.7% of their mean size), and 99 levels to under 0.01 eV (0.3% of the gap). In 59 cases from across this kind, a search with three times the starts found an HSE06 state that was over 0.1 eV lower (4% of a typical gap) at 10 of 195 charges, by up to 0.85 eV, though at none in a Mo or W dichalcogenide.", "definitions": "A defect counts as named while its guests stay near their sites and no other atom leaves its own by most of a bond. Other defects of the same atoms, such as swaps, weren't searched in full. Charge transition levels are thermodynamic, between the lowest shapes and spins found at each charge, and include the weakly screened energy of charging a sheet in vacuum. Of the band gaps, only the screened hybrid's and G₀W₀'s have that energy too, so a level just beyond another method's edge (a negative depth) can be inside a free sheet's gap. The screened hybrid's depths can be a few tenths of an eV too large, as its gap is mostly wider than G₀W₀'s and lacks spin–orbit coupling. A substrate or a dielectric would narrow the gap, and make donors and acceptors shallower. A carrier spreads over the cell if its mean weight on the outer half of the atoms is over 60% of that on all. A charge that is only such a carrier isn't counted, and a method that doesn't hold a charge has no value for its levels. A defect that is positive at mid-gap acts as a donor, and one that is negative as an acceptor, while a neutral one may still be a deep trap. There two charges are given where a level lies within 0.1 eV, and a neutral defect's spread carrier counts as given up. The screening length is 2π times the in-plane polarisability. One-electron levels are Kohn–Sham eigenvalues above that method's valence band, aligned by the far atoms with no charge correction. They're among the ten bands on either side of the last filled one, less those that spread over the cell. Without spin or spin–orbit coupling each holds two electrons. HSE06's solid reservoirs have r²SCAN+rVV10's cells, which are scaled to its own minimum unless they hold layers, chains or molecules. In a limit that is rich in one of the host's elements, the monolayer sets the other's, and no further compound is considered. A method in which the monolayer is unstable against its elements has no such limits. Heights count from the bent sheet, and nearest atoms are in Å from the defect's middle, with z along the normal. Moments are Hirshfeld's. A small v is a vacancy.", "notes": ["At the charge +2, r²SCAN+rVV10 didn't hold a further hole at the defect.", "At the charge -2, r²SCAN+rVV10 didn't hold a further electron at the defect.", "In HSE06 the charge +1 is stable over less than 0.15 eV, which is within the method's error."], "host_values": {"lattice_constants_Å": {"HSE06": [3.566], "r²SCAN+rVV10": [3.562], "rev-vdW-DF2": [3.593]}, "bonds_in_HSE06_Å": {"As–As": [2.47]}, "band_gap_eV": {"HSE06": 2.27, "screened hybrid": 3.08, "r²SCAN+rVV10": 1.92, "rev-vdW-DF2": 1.56, "r²SCAN+rVV10 with spin–orbit coupling": 1.8, "G₀W₀ from r²SCAN, on HSE06's structure": 3.05}, "valence_band_from_the_vacuum_eV": {"HSE06": -5.86, "screened hybrid": -6.29, "r²SCAN+rVV10": -5.67, "rev-vdW-DF2": -5.49, "r²SCAN+rVV10 with spin–orbit coupling": -5.54}, "static_screening_length_in_r²SCAN+rVV10_Å": 25.6}, "formation_energy_when_neutral_eV": {"from graphite and solid As (R-3m)": {"HSE06": 3.13, "r²SCAN+rVV10": 2.96, "rev-vdW-DF2": 2.93}, "with As from the monolayer itself": {"HSE06": 3.1, "r²SCAN+rVV10": 3.05, "rev-vdW-DF2": 3.05}}, "charge_with_the_Fermi_level_at_mid_gap": {"HSE06": "0", "screened hybrid": "0", "r²SCAN+rVV10": "0", "rev-vdW-DF2": "0"}, "charges_stable_within_the_gap": {"HSE06": [1, 0, -1], "screened hybrid": [1, 0, -1]}, "charge_transition_levels": [{"transition": "(+1/0)", "from_the_vacuum_eV": {"HSE06": -5.73, "screened hybrid": -5.81, "r²SCAN+rVV10": -5.72, "rev-vdW-DF2": -5.59, "r²SCAN+rVV10 with spin–orbit coupling": -5.72}, "above_the_valence_band_eV": {"HSE06": 0.13, "screened hybrid": 0.48, "r²SCAN+rVV10": -0.05, "rev-vdW-DF2": -0.1, "r²SCAN+rVV10 with spin–orbit coupling": -0.17}, "below_the_conduction_band_eV": {"HSE06": 2.15, "screened hybrid": 2.6, "r²SCAN+rVV10": 1.97, "rev-vdW-DF2": 1.67, "r²SCAN+rVV10 with spin–orbit coupling": 1.97}}, {"transition": "(0/-1)", "from_the_vacuum_eV": {"HSE06": -3.88, "screened hybrid": -3.89, "r²SCAN+rVV10": -3.93, "rev-vdW-DF2": -4.12, "r²SCAN+rVV10 with spin–orbit coupling": -3.93}, "above_the_valence_band_eV": {"HSE06": 1.97, "screened hybrid": 2.4, "r²SCAN+rVV10": 1.73, "rev-vdW-DF2": 1.37, "r²SCAN+rVV10 with spin–orbit coupling": 1.61}, "below_the_conduction_band_eV": {"HSE06": 0.3, "screened hybrid": 0.68, "r²SCAN+rVV10": 0.19, "rev-vdW-DF2": 0.2, "r²SCAN+rVV10 with spin–orbit coupling": 0.19}}], "agreement_of_the_methods": "HSE06, r²SCAN+rVV10 and rev-vdW-DF2 agree on the sign of the formation energy from the elements, and span 0.20 eV, or 6% of the largest. HSE06, screened hybrid, r²SCAN+rVV10 and rev-vdW-DF2 agree on its charge at mid-gap. From the vacuum, the 4 functionals' (+1/0) levels span 0.22 eV, or 10% of HSE06's gap. From the vacuum, the 4 functionals' (0/-1) levels span 0.24 eV, or 11% of HSE06's gap.", "states": [{"charge": 1, "method": "HSE06", "net_spin_μB": 0, "structure": "One C lies 0.92 Å inwards from a site of As, with 3 As at 1.94 Å.", "Bader_charges_e": ["C -1.02"], "one_electron_levels_in_the_gap_eV": {"HSE06": ["0.84: empty, 70% on As, 30% on C"], "r²SCAN+rVV10 with spin–orbit coupling": ["0.35 (×2): empty"]}, "charge_correction_eV": 0.71, "nearest_atoms": ["C 0.00 0.00 -0.27", "As 0.00 1.89 -0.68", "As 1.64 -0.95 -0.69", "As -1.64 -0.95 -0.69", "As -1.81 3.01 0.63", "As 1.71 -3.07 0.63", "As 1.81 3.01 0.63", "As -1.71 -3.07 0.62", "As 3.51 0.05 0.62", "As -3.51 0.05 0.62"]}, {"charge": 0, "method": "HSE06", "net_spin_μB": 1, "structure": "One C lies 0.89 Å inwards from a site of As, with 3 As at 1.97 Å.", "largest_moments_μB": ["C 0.51"], "Bader_charges_e": ["C -1.05"], "one_electron_levels_in_the_gap_eV": {"HSE06": ["0.33: up, filled, 72% on As, 28% on C", "1.76: down, empty, 71% on As, 29% on C"], "r²SCAN+rVV10 with spin–orbit coupling": ["0.24: filled", "1.27: empty"]}, "nearest_atoms": ["C 0.00 0.00 -0.33", "As -1.64 -0.95 -0.86", "As 1.64 -0.95 -0.86", "As 0.00 1.90 -0.86", "As 3.45 0.03 0.58", "As -3.45 0.03 0.57", "As -1.75 2.98 0.57", "As 1.70 -3.01 0.57", "As 1.75 2.98 0.57", "As -1.70 -3.00 0.57"]}, {"charge": -1, "method": "HSE06", "net_spin_μB": 0, "structure": "One C lies 1.01 Å inwards from a site of As, with 3 As at 1.93 Å. The sheet bends by 0.2 Å across the cell.", "Bader_charges_e": ["C -1.26"], "one_electron_levels_in_the_gap_eV": {"HSE06": ["1.27: filled, 68% on As, 32% on C"], "r²SCAN+rVV10 with spin–orbit coupling": ["1.07 (×2): filled"]}, "charge_correction_eV": 0.72, "nearest_atoms": ["C 0.00 0.00 -0.54", "As -1.61 -0.94 -1.03", "As 0.00 1.87 -1.03", "As 1.62 -0.94 -1.03", "As 3.42 0.02 0.48", "As 1.70 -2.97 0.49", "As -3.42 0.02 0.48", "As -1.70 -2.97 0.49", "As -1.73 2.95 0.49", "As 1.73 2.96 0.49"]}], "lowest_neutral_shapes_of_the_search": [{"method": "r²SCAN+rVV10, roughly, in the small cell", "above_the_lowest_eV": 0.0, "net_spin_μB": 1, "structure": "One C lies 0.82 Å inwards from a site of As, with 3 As at 1.98 Å."}, {"method": "r²SCAN+rVV10, roughly, in the small cell", "above_the_lowest_eV": 0.64, "net_spin_μB": 1, "structure": "One As lies 1.53 Å inwards and 0.46 Å sideways from a site of As, with 1 C at 1.94 Å and 2 As at 2.51 and 2.56 Å. One As lies 0.30 Å beyond the sheet's outer plane of atoms, in a hollow, with 3 As at 2.50 (×2) and 2.51 Å. One C lies 0.72 Å inwards and 0.05 Å sideways from a site of As, with 3 As at 1.94 and 1.96 (×2) Å. A site of As is empty, and around it As–As is 3.90 Å, against 3.56 Å in the perfect sheet. The sheet bends by 0.2 Å across the cell."}, {"method": "r²SCAN+rVV10, roughly, in the small cell", "above_the_lowest_eV": 1.39, "net_spin_μB": 1, "structure": "One As lies 0.31 Å outwards and 1.05 Å sideways from a site of As, with 1 C at 1.86 Å and 2 As at 2.55 and 2.63 Å. From it, that site's other neighbours are 1 As at 3.31 Å. One C lies 0.15 Å from the sheet's middle plane, in a hollow, with 3 As at 1.86, 1.96 and 1.99 Å. A site of As is empty, and around it As–As is 4.10 Å, against 3.56 Å in the perfect sheet. Those two sites are 2.48 Å apart. The sheet bends by 0.2 Å across the cell."}], "run_times": ["r²SCAN+rVV10 single point in our DFT code (32 atoms): 14 s on 4 vCPUs (AMD EPYC).", "r²SCAN+rVV10 rough relaxations of the search, up to eight in turn, in our DFT code, 15 runs (32 atoms): 43 to 1,922 s each on 4 vCPUs (AMD EPYC, Intel Xeon).", "relaxations with a learned potential, and not DFT (32 atoms): 6 s on one shared H100.", "relaxations with the learned potential PET-MAD, and not DFT (32 atoms): 46 s on 16 vCPUs (Intel Xeon).", "r²SCAN+rVV10 single point in our DFT code, 5 runs (72 atoms): 25 to 77 s each on 16 vCPUs (AMD EPYC, Intel Xeon).", "r²SCAN+rVV10 relaxation in our DFT code, 8 runs (72 atoms): 62 to 275 s each on 16 vCPUs (AMD EPYC, AMD EPYC 9755, AMD EPYC 9R45, Intel Xeon).", "HSE06 single point in our DFT code (72 atoms): 18 s on one H200.", "HSE06 relaxation in our DFT code, 3 runs (72 atoms): 144 to 455 s each on 16 vCPUs (AMD EPYC, Intel Xeon).", "HSE06 search for a lower electronic state in our DFT code, 3 runs (72 atoms): 25 to 35 s each on one H100.", "r²SCAN+rVV10 search for a lower electronic state in our DFT code, 3 runs (72 atoms): 117 to 237 s each on 16 vCPUs (AMD EPYC, AMD EPYC 9755).", "screened hybrid single point in our DFT code (72 atoms): 23 s on one H200.", "screened hybrid single point with a search for a lower electronic state in our DFT code, 3 runs (72 atoms): 28 to 66 s each on one H100.", "rev-vdW-DF2 single point in our DFT code (72 atoms): 17 s on 16 vCPUs (AMD EPYC).", "rev-vdW-DF2 relaxation with a search for a lower electronic state in our DFT code, 3 runs (72 atoms): 58 to 102 s each on 16 vCPUs (AMD EPYC, Intel Xeon).", "r²SCAN+rVV10 spin–orbit single point in our DFT code (72 atoms): 10 s on one H200.", "r²SCAN+rVV10 spin–orbit single point with a search for a lower electronic state in our DFT code, 3 runs (72 atoms): 11 to 23 s each on one H100."]}